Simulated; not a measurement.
{"formula": "ZrIrP", "space_group": "Pnma", "property": "Bader charges", "method": {"name": "r²SCAN, with Bader's analysis of the density", "program": "our DFT code", "known_error": "In our tests on over 100 crystals, our DFT code's and VASP's mean charges of an element differed by 0.01 e in the median, and by about 0.3 e at most, in perchlorates, where our DFT code's match a calculation with all the electrons."}, "notes": ["A Bader charge is not an oxidation state: in a salt it's usually smaller, and in an alloy it also counts how the atoms share the space.", "Our own script averages the atoms' charges, and gives any maximum of the density on a bond between two like atoms of a non-metal or metalloid to those atoms.", "Electrons between the atoms, as in an electride, count as an atom's unless the density has a maximum there.", "The values leave out spin–orbit coupling."], "structure": {"cell": {"a": 6.528, "b": 3.829, "c": 7.38}, "sites": [["Zr", "4c", 0.0251, 0.25, 0.1776], ["Ir", "4c", 0.1437, 0.25, 0.5641], ["P", "4c", 0.2621, 0.25, 0.8776]], "relaxed_in": "r²SCAN", "starting_structure": "a calculated one, made by putting other elements into a structure from the Materials Project or the Crystallography Open Database and relaxing it with the learned potential PET-OMat"}, "values": {"mean_charges_e": {"Zr": 1.68, "Ir": -0.86, "P": -0.82}, "mean_basin_volumes_Å3": {"Zr": 12.7, "Ir": 18.3, "P": 15.2}}, "ground_state": {"method": "r²SCAN", "program": "our DFT code", "energy_above_hull_meV_per_atom": 0, "magnetic_order": "none"}, "run_times": {"this_property": ["Our DFT code, r²SCAN single point with Bader charges (12 atoms, 500 k-points): 12 s on 16 vCPUs (AMD EPYC)."]}}